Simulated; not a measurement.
{"formula": "BaCaBi4O8", "space_group": "R3m", "property": "refractive index and optical absorption", "method": {"name": "r²SCAN with spin–orbit coupling, by independent particles, with the shift that would give HSE06's gap without the coupling, and without excitons, local fields or phonons", "program": "dft", "known_error": "In our tests it missed 15 measured gaps of compounds of Tl, Pb or Bi by 0.4 eV on average, mostly too low, and eight refractive indices were 4% too high."}, "notes": ["Each transition is smeared by 0.1 eV, which limits how well an onset is placed.", "The remaining notes are on the crystal's structure and ground state.", "The gap in r²SCAN is typically 20 to 30% too narrow, by our tests.", "With spin–orbit coupling a gap in r²SCAN is usually too narrow, so it needn't be nearer the real one than the gap without."], "structure": {"cell": {"a": 7.097, "c": 17.643}, "sites": [["Ba", "3a", 0, 0, 0], ["Ca", "3a", 0, 0, 0.3725], ["Bi", "3a", 0, 0, 0.7525], ["Bi", "9b", 0.1649, 0.8351, 0.2084], ["O", "3a", 0, 0, 0.1453], ["O", "3a", 0, 0, 0.6288], ["O", "9b", 0.1555, 0.8445, 0.4518], ["O", "9b", 0.191, 0.809, 0.9438]], "relaxed_in": "r²SCAN", "starting_structure": "a calculated one from the Alexandria database"}, "values": {"refractive_index_at_long_wavelengths": 2.38, "electronic_permittivity": 5.66, "refractive_index_at_589_nm": 2.7, "refractive_index_at_589_nm_by_polarisation": {"across c": 2.65, "along c": 2.8}, "birefringence_at_long_wavelengths": 0.003, "birefringence_at_589_nm": 0.152, "abbe_number": null, "onset_of_direct_absorption_at_1_per_μm_eV": 2.21, "onset_above_band_gap_eV": 0.45, "onset_of_direct_absorption_at_10_per_μm_eV": 2.98, "direct_absorption_at_589_nm_per_μm": 0, "efficiency_of_an_ideal_solar_cell_0.5_μm_thick_by_direct_absorption_percent": 13.7}, "ground_state": {"method": "r²SCAN", "program": "dft", "energy_above_hull_meV_per_atom": 129, "magnetic_order": "none"}, "notes_on_the_results": {"notes": ["Every transition is moved up by 0.54 eV, which without the coupling would make the least direct gap 2.62 eV, as in HSE06. The coupling narrows r²SCAN's least direct gap by 0.41 eV, to 1.68 eV, which the shift makes 2.21 eV. It narrows r²SCAN's band gap by 0.34 eV, and the same change turns the 2.10 eV in HSE06 into 1.76 eV.", "Up to 9 eV, the mean ε₂, smoothed by 0.1 eV, has a peak of 6.5 at 5.5 eV.", "The mean index rises by 0.1225 from 656 to 486 nm, for an Abbe number of 13.9, which doesn't count, since the crystal absorbs at or near those wavelengths.", "Sunlight (AM1.5G) offers 20.7 mA/cm² above the band gap of 1.76 eV, of which a film 500 nm thick on a mirror, with no reflection at its front, absorbs 10.3 by direct transitions. With only the radiative loss of a perfect absorber with that gap, a film's efficiency would be 13.7%. With so indirect a gap a real film also absorbs with a phonon's help, as silicon does, and could be far more efficient.", "Without the coupling, by the same functional and shift, absorption would reach 1 per μm at 2.62 eV, which is 0.52 eV above its band gap of 2.10 eV; the index at 589 nm would be 2.46; a film's efficiency would be 7.7%."]}, "run_times": {"this_property": ["r²SCAN single point (14 atoms, 50 k-points): 9 s on 4 vCPUs (AMD EPYC).", "HSE06 single point with band energies (14 atoms, 50 k-points, bands at 2 k-points): 35 s on 16 vCPUs (AMD EPYC).", "r²SCAN+SOC single point with band energies (14 atoms, 50 k-points, with a search for the band edges over many further k-points): 25 s on 16 vCPUs (AMD EPYC).", "r²SCAN+SOC single point with independent-particle optics (14 atoms, 4×4×4 k-mesh, 16×16×16 k-mesh for the optics, 250 bands): 9.9 min on 16 vCPUs (AMD EPYC).", "r²SCAN single point with independent-particle optics (14 atoms, 4×4×4 k-mesh, 16×16×16 k-mesh for the optics, 125 bands): 96 s on 16 vCPUs (AMD EPYC).", "r²SCAN single point with independent-particle optics (14 atoms, 4×4×4 k-mesh, 125 bands, k·p interpolation between the k-points): 46 s on 4 vCPUs (AMD EPYC).", "Together these used 3.4 vCPU-hours."]}}